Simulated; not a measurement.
{"formula": "ErMn6Ge6", "space_group": "P6/mmm", "property": "magnetic moments under pressure", "method": {"name": "r²SCAN, from cells of slightly less and more volume with the shape and atoms relaxed, at 0 K", "program": "our DFT code", "known_error": "In our tests of r²SCAN on three strongly magnetic metals, the net moment's fall with pressure was within 12% of the measured one in two of them, but three times too small in YFe₂, and in 29 crystals whose d ln m/d ln V was 1 or more, another meta-GGA found no magnetic order in half, and typically differed by a factor of two in the rest; none of those tests used our PAW files with 4f in the core."}, "notes": ["r²SCAN can give V, Cr or Mn moments that are too large, or that the real metal lacks, and may then make it far too soft. In one test, on ten metals in which a third or more of the atoms were of those elements and had at least 1 μB, three bulk moduli were 24 to 43% below the measured ones, and the rest within 18%.", "The remaining notes are on the crystal's structure and ground state.", "Er is calculated as trivalent, with its 4f electrons held in the core, so their moment and levels are left out. Its PAW file is pslibrary's, regenerated with an added f projector that was set by agreement with VASP.", "r²SCAN can give a metal moments that are too large, or that the real one lacks, and can choose the wrong order."], "structure": {"cell": {"a": 5.167, "c": 8.125}, "sites": [["Er", "1a", 0, 0, 0], ["Mn", "6i", 0.5, 0, 0.2511], ["Ge", "2c", "1/3", "2/3", 0], ["Ge", "2d", "1/3", "2/3", 0.5], ["Ge", "2e", 0, 0, 0.3436]], "relaxed_in": "r²SCAN", "starting_structure": "a calculated one from the Materials Project"}, "values": {"log_moment_slope_with_log_volume": 1.01, "hydrostatic_bulk_modulus_GPa": 135}, "ground_state": {"method": "r²SCAN", "program": "our DFT code", "energy_above_hull_meV_per_atom": 17, "magnetic_order_without_4f_moments": "antiferromagnetic"}, "notes_on_the_results": {"notes": ["With 2% less and more volume (steps of 0.02 in ln V), and the shape and atoms relaxed, in the same magnetic order, the pressure changes by +2.84 and −2.54 GPa, which is a bulk modulus of 135 GPa. Each 1% of volume changes a by 0.36% and c by 0.29%.", "The integral of the spin density's size, which is 1.29 μB per atom, changes by −1.97% when squeezed and by +2.07% when stretched, so d ln m/d ln V is 1.01."]}, "run_times": {"this_property": ["Our DFT code, r²SCAN relaxation in a fixed cell, 5 runs (26 atoms, 300 k-points, spin-polarised): from 50 s to 2.3 min (both of those: 2 steps) on 16 vCPUs, summing to 8.3 min."]}}